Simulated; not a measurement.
{"formula": "CuNiMnSe4", "space_group": "Imma", "property": "magnetic ground state among collinear orders", "method": {"name": "r²SCAN", "program": "dft", "known_error": "On metals of V to Ni other than oxides and halides in our tests, it told rightly whether a magnet has a net moment or is an antiferromagnet in 82 of 96, made strong magnets' net moments 14% too large on average, and gave moments to 13 of 22 that have no magnetic order. Its competing phases and elements may have used any of our builds. Put on one zero, their energies agreed within 0.13 meV per atom in nine of ten, but about one magnetic run in fifty ended in another state."}, "notes": ["The moments are spins alone, and a site's is that within a sphere whose radius is about 0.4 of its atom's shortest bond.", "A label such as Se1 counts that element's sites, in the structure's order.", "The polarisation is averaged over about 0.1 eV.", "Moments that are too large can reverse the polarisation's sign, as they do in iron.", "In our tests r²SCAN made most magnetic metals' net moments too large, a few by over half. A weak moment can be several times too large, and even a large one may not be real.", "Without a U, r²SCAN can turn an insulating sulfide or selenide with moments into a metal, as r²SCAN did GaV₄S₈ in our tests, though most such metals had no gap in HSE06 either."], "caution": "Some of these results are doubtful; see the notes after them.", "values": {"magnetic_order": "ferromagnetic", "kind_of_order_is_decided_in_this_method": true, "net_moment_μB_per_formula_unit": 4.05, "magnetisation_T": 0.35, "site_moments_μB": {"Cu": -0.11, "Ni": 0.82, "Mn": 3.53, "Se1": -0.09, "Se2": -0.06}, "spin_polarisation_at_fermi_level_percent": 84, "list_of_orders": [{"order": "parallel spins", "energy_meV_per_magnetic_atom": 0}, {"order": "spins opposed in none of the Mn–Mn pairs at 3.61 Å, all of the Ni–Ni pairs at 3.63 Å and half of the Mn–Ni pairs at 3.63 Å", "energy_meV_per_magnetic_atom": 14.3}, {"order": "Mn opposed to Ni (spins opposed in none of the Mn–Mn pairs at 3.61 Å, none of the Ni–Ni pairs at 3.63 Å and all of the Mn–Ni pairs at 3.63 Å)", "energy_meV_per_magnetic_atom": 15.4}, {"order": "spins opposed in all of the Mn–Mn pairs at 3.61 Å, none of the Ni–Ni pairs at 3.63 Å and half of the Mn–Ni pairs at 3.63 Å", "energy_meV_per_magnetic_atom": 19.6}]}, "structure": {"cell": {"a": 7.226, "b": 7.263, "c": 10.299}, "sites": [["Cu", "4e", 0, 0.25, 0.6226], ["Ni", "4a", 0, 0, 0], ["Mn", "4c", 0.25, 0.25, 0.25], ["Se", "8h", 0, 0.0114, 0.2385], ["Se", "8i", 0.2287, 0.25, 0.006]], "relaxed_in": "r²SCAN", "starting_structure": "a calculated one from the Alexandria database"}, "ground_state": {"method": "r²SCAN", "program": "dft", "energy_above_hull_meV_per_atom": 18}, "notes_on_the_results": {"notes": ["By their coarse meshes of k-points, the list's energies can be several meV off.", "This is the lowest state found from 12 collinear starts. The list's distances and energies, per Ni or Mn atom, are from rougher runs with fewer k-points, on the structure relaxed from parallel spins. With the two compared states relaxed and with the full k-points, the best other state, with Mn opposed to Ni, lies 8.5 meV per Ni or Mn atom higher. The list leaves out further states, from +25 up.", "The best other state, which lay at +15.4 meV per Ni or Mn atom in the rougher runs, has relaxed into a structure that differs from the ground state's by a strain of up to 1.6% and shifts of up to 0.02 Å. A start with parallel spins that is relaxed from there reaches no clearly lower form.", "It isn't a half-metal: the minority spin has a gap of 0.06 eV, but the Fermi level lies 0.16 eV below it."]}}